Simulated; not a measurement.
{"formula": "Rb3Ag2CaCl9", "space_group": "P-3m1", "property": "optical response and colour of a metal", "method": {"name": "r²SCAN+rVV10", "program": "dft", "known_error": "In our tests on 21 metals, its reflectance near 633 nm missed the measured one by 4 percentage points in the median, but by 19 to 28 in copper, TiN and AuAl₂, and in an earlier test by 38 in VN."}, "notes": ["The spectrum is that of independent particles, without local fields or spin–orbit coupling. The free electrons' damping isn't calculated, but taken as 0.1 eV. The transitions between bands are smeared by 0.1 eV, and their lifetimes, which would smooth peaks and dips, are left out.", "A reflectance is a flat surface's at normal incidence, and the colour is that of its mirror reflection in daylight. They and ε are means over polarisations. The film is free-standing and has that mean ε, and the sunlight is AM1.5G. The sphere is far smaller than the wavelength, and a value for a range is a mean over photon energy. The dip is the lowest clear local minimum from 390 to 750 nm, and its place is only rough.", "The lowest plasmon is taken as the first energy at which ε₁ rises through zero with an ε₂ under 2, or under 5 if that zero is sharp. The strongest peak of energy loss can lie far higher."], "caution": "The crystal's structure or ground state is in some doubt; see the notes after the results.", "values": {"unscreened_plasma_energy_of_free_electrons_eV": 0.94, "least_unscreened_plasma_energy_over_polarisations_eV": 0.61, "polarisation_of_plasmon_and_onset": "across c", "lowest_plasmon_eV": 1.73, "interband_onset_eV": null, "width_of_clear_window_above_plasmon_eV": 0.38, "reflectance_percent": {"450 nm": 1, "550 nm": 10, "633 nm": 8, "650 nm": 11}, "permittivity_at_633_nm": {"ε1": 0.56, "ε2": 1.1}, "dip_in_reflectance": {"wavelength_nm": 470, "reflectance_percent": 0}, "interband_ε2": {"0.5 eV": 19, "0.75 eV": 6.8, "1 eV": 8.1, "1.25 eV": 7.1, "1.5 eV": 2.2, "2 eV": 1.0, "3 eV": 0.0, "5 eV": 0.04}, "colour_CIELAB": {"L*": 32, "a*": -10, "b*": 35, "C*": 36}, "sunlight_absorbed_by_an_opaque_piece_percent": 73, "daylight_through_a_10_nm_film_percent": 88, "width_of_hyperbolic_range_eV": 0.12, "absorption_of_a_small_sphere_in_water_um2_per_um3": {"400 to 700 nm": 7.8, "700 to 1350 nm": 25}, "mean_interband_ε2_from_800_to_2500_nm": 7.9}, "structure": {"cell": {"a": 7.267, "c": 8.953}, "sites": [["Rb", "1a", 0, 0, 0], ["Rb", "2d", "1/3", "2/3", 0.3341], ["Ag", "2d", "1/3", "2/3", 0.8439], ["Ca", "1b", 0, 0, 0.5], ["Cl", "3e", 0.5, 0, 0], ["Cl", "6i", 0.1697, 0.8303, 0.6752]], "relaxed_in": "r²SCAN+rVV10", "starting_structure": "a calculated one from the Alexandria database"}, "ground_state": {"method": "r²SCAN+rVV10", "program": "dft", "energy_above_hull_meV_per_atom": 49, "magnetic_order": "none"}, "notes_on_the_results": {"notes": ["The free electrons' plasma energy is 0.94 eV (1.1 across c and 0.6 along c). The plasmon is given for light polarised across c, where the crystal conducts best. That polarisation's ε₁ first rises through zero at 0.13 eV, but with an ε₂ of 57 that is too damped to count as a plasmon. The lowest zero that is sharp, or has little loss, is the plasmon at 1.73 eV. By axis, the lowest plasmons are: 1.73 eV (a zero at 0.13 eV is too damped) across c and 1.68 eV (a zero at 0.19 eV is too damped) along c.", "Up to 8 eV, the mean ε₂ of the transitions between bands has local peaks of 10 at 1.1 eV, 0.22 at 4.0 eV and 3.7 at 7.6 eV. For light polarised across c, the ε₂ of the transitions between bands is already over 1 at 0.3 eV, the lowest energy that is looked at, so no onset is given. But it falls under 1 higher up. Counting only energies below 5 eV, it stays there longest from 2.30 eV, and that stretch ends at 6.50 eV. It stays under 1 from the plasmon up to 2.11 eV, which is a clear window of 0.38 eV.", "At 633 nm, depending on the polarisation, it reflects 5% across c and 14% along c, a contrast of 8 points by the unrounded values.", "Between 0.5 and 5 eV, a small sphere of it in water absorbs with its most prominent peak at 1.44 eV, where its cross-section for each volume is 59 μm² per μm³ and ε is −2.7 + 1.7i for the polarisation that absorbs most. The sphere's plasmon needs ε₁ near −3.5 and a small ε₂.", "From 0.73 eV to 0.85 eV the crystal is hyperbolic: ε₁ is negative for one polarisation and positive for another, and in both larger in size than ε₂. The loss matters least at 0.80 eV, where ε is −8.1 + 6.0i across c and 8.2 + 1.2i along c. Its lower end is set by the negative ε₁, and just beyond it ε is −12 + 12i across c. Its upper end is set by the negative ε₁, and just beyond it ε is −4.3 + 4.4i across c.", "The remaining notes are on the crystal's structure and ground state.", "The ground state's Fermi level lies about 0.2 eV below a gap of about 4.1 eV, with 2 holes between them for every 15 atoms.", "By the formula's charges, there are holes on its Ag or its anions, which r²SCAN+rVV10 may spread too far. So the real crystal may have moments or a gap, as most other salts with such holes do in our calculations."]}, "run_times": {"this_property": ["r²SCAN+rVV10 single point with independent-particle optics (15 atoms, 144 k-points, 187 bands, k·p interpolation between the k-points): 40 s on 16 vCPUs (Intel Xeon)."]}}